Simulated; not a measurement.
{"what": "The passage of one Ga atom through monolayer 1T-PtSe₂ with one Se vacancy in the upper face.", "series": ["Metals through monolayer 1T-PtSe₂ with one Se vacancy in the upper face (the metal changes)", "Ga through openings in monolayer 1T-PtSe₂ (the opening changes)", "Ga through sheets with one chalcogen vacancy in the upper face (the sheet changes)"], "method": "Plane-wave PAW DFT in our DFT code, with a smooth cutoff about 570 eV, Gaussian smearing of 0.01 eV, a dipole correction and a search for lower electronic states at each minimum and top. Structures, and every value that names no other method, are from r²SCAN+rVV10 on Γ alone, at its own lattice constant. The values of HSE06+rVV10, rev-vdW-DF2, RPBE are single points at those structures, and not their own minima or saddles. HSE06's rVV10 has our DFT code's own fitted damping. RPBE has no dispersion. Each value under energies includes the change that r²SCAN+rVV10 gave on a Γ-centred 3×3 k-mesh. The periodic cell is neutral, with one guest, and the sheet free-standing, with no substrate, metal film or field. Energies are static, with no zero-point or thermal terms, and with collinear spin and no spin–orbit coupling.", "search": "The learned potential PET-MAD-S 1.6 proposed the structures: it dropped the atom on up to ten spots of each face (or of one, where they're alike) and put it at 16 random places in the sheet, all within 2.7 Å of the defect's middle, and relaxed 12 ways through, of which 1 had its minima relaxed in DFT. The minima and tops given here were then relaxed in r²SCAN+rVV10, with every atom free and the cell fixed, the tops by a climbing elastic band. The atom was also dropped into the widest channel in r²SCAN+rVV10 itself. The path is the lowest over all those hops, which may be joined through copies by symmetry. Hops that looked far lower than the highest weren't climbed. No path was tried on which the atom stays behind in place of one of the sheet's, so a lower route may exist.", "lab_check": "The barriers are unchecked, as we found no measured one for a metal's passage through a known opening. Against related measurements, mostly on supported sheets or bulk crystals, r²SCAN+rVV10 missed two of our marks. Taking a top under the free atom's energy plus 0.3 eV as passable, it gave 4 of 5 reported outcomes (3 of them inferred with DFT's help), but not the only one that was blocked, Au at bilayer silica. For K on graphene it gave a binding 46% (0.46 eV) stronger, and a height just over 7% lower, than those on graphite, against marks of 25% and 7%. It met our marks on 6 bond lengths in graphene's holes (1.2% off on average; 4 are EXAFS fits of N-doped carbon powders) and on adatoms' sites and magnetism (5 of 6 right, but not Co's site).", "known_errors": "The search can miss a lower path or minimum. A second one, with other random starts and twice the effort, moved 5 of 58 random cases' barriers by over 0.1 eV: one down by 0.4 eV (53%), and four up by 8 to 14%. Another learned potential led DFT to a barrier over 0.1 eV lower in 2 of 27 (by 4 to 5%), and to such a deeper minimum in 1 of 28 (by 7% of its binding). Cells about twice as large moved 10 barriers by 0.05 eV on average (1.5% of their mean, but 45% of the smallest), and their binding energies by up to 7%, though the cases that depend most on the k-mesh weren't among them. In 4 cases VASP, on the same structures, differed by up to 0.02 eV in the barrier (at most 8%) and up to 0.13 eV in the binding energy (29% of that one).", "definitions": "A minimum counts if the guest has pulled none of the sheet's atoms from its place and lies within 3.5 Å of the defect's axis, or else only where no other was found. A landing is the lowest such one that an atom dropped from that side relaxed into, which can lie within the sheet, or at which the proposed paths stopped at over 1.8 Å from the middle on that side, if the way from there has the same top. A barrier is the path's top over that landing, so it leaves out the energy to get away again afterwards. The binding energy is the free atom's and the empty sheet's, less that of the deepest minimum that counts, which needn't lie on the path. A height is over the sheet's middle plane, as that lies about the atom. The solid metal is α-Ga.", "doubts": ["Some of these results are doubtful; see the notes after them."], "empty_sheet": {"cell": "Pt16Se31", "unstrained_lattice_constant_A": 3.684, "faces_are_alike": false, "widest_straight_channel_radius_to_the_nuclei_A": 2.09, "cell_moment_muB": {"r²SCAN+rVV10": 0.0, "HSE06+rVV10": 0.0, "rev-vdW-DF2": 0.0, "RPBE": 0.0}, "highest_filled_and_lowest_empty_level_from_the_upper_vacuum_eV": {"r²SCAN+rVV10": [-5.75, -4.65], "HSE06+rVV10": [-5.93, -4.52]}, "about": "This is the lowest form that was found from starts near the plain cut. One whose atoms have hopped to other sites could be lower.", "largest_move_as_the_opening_relaxed_A": 0.09}, "free_atom_moment_muB": {"r²SCAN+rVV10": 1.0, "HSE06+rVV10": 1.0, "rev-vdW-DF2": 1.0, "RPBE": 1.0}, "outcome": "On the way from below the atom meets a trap, out of which it has to climb about 0.8 eV in r²SCAN+rVV10, more than the barrier from that side. In r²SCAN+rVV10 the opening holds the atom 2.1 eV more tightly than the perfect sheet does, so getting away costs more than passing.", "energies": {"barrier_from_above_eV": {"r²SCAN+rVV10": 1.85, "HSE06+rVV10": 2.0, "rev-vdW-DF2": 1.53, "RPBE": 1.33}, "barrier_from_below_eV": {"r²SCAN+rVV10": 0.39, "HSE06+rVV10": 0.55, "rev-vdW-DF2": 0.48, "RPBE": 0.51}, "binding_energy_eV": {"r²SCAN+rVV10": 3.83, "HSE06+rVV10": 3.92, "rev-vdW-DF2": 3.24, "RPBE": 2.5}, "top_over_the_free_atom_eV": {"r²SCAN+rVV10": -1.98, "HSE06+rVV10": -1.92, "rev-vdW-DF2": -1.71, "RPBE": -1.17}, "deepest_minimum_over_the_solid_metal_eV": {"r²SCAN+rVV10": -0.8}, "top_over_the_solid_metal_eV": {"r²SCAN+rVV10": 1.05}, "deepest_minimum_over_an_adatom_on_the_perfect_sheet_eV": {"r²SCAN+rVV10": -2.07, "HSE06+rVV10": -2.2, "rev-vdW-DF2": -1.52, "RPBE": -1.3}, "top_over_an_adatom_on_the_perfect_sheet_eV": {"r²SCAN+rVV10": -0.22, "HSE06+rVV10": -0.2, "rev-vdW-DF2": 0.01, "RPBE": 0.03}}, "agreement": {"barrier_from_above": "The 4 functionals span 0.67 eV (36% of r²SCAN+rVV10's value), and agree on the sign.", "binding_energy": "The 4 functionals span 1.42 eV (37% of r²SCAN+rVV10's value), and agree on the sign.", "top_over_the_free_atom": "The 4 functionals span 0.81 eV (41% of r²SCAN+rVV10's value), and agree on the sign."}, "rates": {"about": "log₁₀ of the passages a second of an atom at the upper landing, by Arrhenius's law with an assumed, and not calculated, attempt frequency of 10¹³ per second. It leaves out getting away on the far side, and the atom's leaving by easier ways.", "at_100_C": {"r²SCAN+rVV10": -12.0, "HSE06+rVV10": -14.0, "rev-vdW-DF2": -7.7, "RPBE": -5.0, "spread_in_decades": 9.0}, "at_400_C": {"r²SCAN+rVV10": -0.9, "HSE06+rVV10": -2.0, "rev-vdW-DF2": 1.5, "RPBE": 3.0, "spread_in_decades": 5.0}}, "landing_from_above": {"height_A": 0.93, "nearest_neighbours_A": {"Pt": [2.36, 2.41, 2.42]}, "guest_hirshfeld_moment_muB": 0.06, "guest_bader_charge_e": 0.86, "largest_move_of_a_sheet_atom_A": 0.19, "cell_moment_muB": {"r²SCAN+rVV10": 1.0, "HSE06+rVV10": 1.0, "rev-vdW-DF2": 1.0, "RPBE": 1.0}, "highest_filled_and_lowest_empty_level_from_the_upper_vacuum_eV": {"r²SCAN+rVV10": [-5.26, -5.1], "HSE06+rVV10": [-5.46, -5.03]}}, "landing_from_below": {"height_A": -2.87, "nearest_neighbours_A": {"Se": [2.72, 2.75, 2.75], "Pt": [2.88]}, "guest_hirshfeld_moment_muB": 0.0, "guest_bader_charge_e": 0.57, "largest_move_of_a_sheet_atom_A": 0.41, "cell_moment_muB": {"r²SCAN+rVV10": 1.0, "HSE06+rVV10": 1.0, "rev-vdW-DF2": 1.0, "RPBE": 1.0}, "highest_filled_and_lowest_empty_level_from_the_upper_vacuum_eV": {"r²SCAN+rVV10": [-5.23, -4.89], "HSE06+rVV10": [-5.46, -4.8]}}, "top_of_the_path": {"height_A": -1.99, "nearest_neighbours_A": {"Se": [2.4, 2.47, 2.53], "Pt": [2.45]}, "guest_hirshfeld_moment_muB": 0.24, "guest_bader_charge_e": 0.83, "sheet_bonds_opened": ["Pt–Se from 2.52 to 3.77 Å"], "largest_move_of_a_sheet_atom_A": 0.7, "cell_moment_muB": {"r²SCAN+rVV10": 1.0, "HSE06+rVV10": 1.0, "rev-vdW-DF2": 1.0, "RPBE": 1.0}, "highest_filled_and_lowest_empty_level_from_the_upper_vacuum_eV": {"r²SCAN+rVV10": [-5.08, -4.86], "HSE06+rVV10": [-5.19, -4.74]}, "energy_of_bending_the_sheet_alone_eV": 2.21}, "path": {"about": "From above to below, in r²SCAN+rVV10, without the finer mesh. Energies count from the landing from above, and the images' include the smearing's entropy.", "steps": [{"minimum_eV": 0.0, "height_A": 0.93, "nearest_neighbours_A": {"Pt": [2.36, 2.41, 2.42]}}, {"hop": "climbed", "top_eV": 1.22, "images_height_A": [0.93, 0.49, 0.09, -0.06, -0.12], "images_eV": [0.0, 0.91, 1.22, 0.99, 0.81], "images_cell_moment_muB": [1.0, 1.0, 1.0, 1.0, 1.0]}, {"minimum_eV": 0.81, "height_A": -0.12, "nearest_neighbours_A": {"Pt": [2.38, 2.68, 2.68], "Se": [2.47, 2.47]}}, {"hop": "climbed", "top_eV": 1.08, "images_height_A": [-0.12, -0.44, -0.45, -0.53, -0.59], "images_eV": [0.81, 0.94, 1.08, 0.84, 0.69], "images_cell_moment_muB": [1.0, 1.0, 1.0, 1.0, 1.0]}, {"minimum_eV": 0.69, "height_A": -0.59, "nearest_neighbours_A": {"Pt": [2.36], "Se": [2.42, 2.42, 2.44]}}, {"hop": "climbed", "top_eV": 0.8, "images_height_A": [-0.59, -0.7, -1.69, -1.49, -1.41], "images_eV": [0.69, 0.8, 0.7, 0.58, 0.43], "images_cell_moment_muB": [1.0, 1.0, 1.0, 1.0, 1.0]}, {"minimum_eV": 0.43, "height_A": -1.41, "nearest_neighbours_A": {"Pt": [2.37], "Se": [2.41, 2.44, 2.44]}}, {"hop": "climbed", "top_eV": 1.39, "images_height_A": [-1.41, -1.51, -1.73, -1.99, -2.25], "images_eV": [0.43, 0.55, 0.97, 1.39, 1.26], "images_cell_moment_muB": [1.0, 1.0, 1.0, 1.0, 1.0]}, {"minimum_eV": 1.26, "height_A": -2.25, "nearest_neighbours_A": {"Se": [2.44, 2.6, 2.6], "Pt": [2.51]}}, {"hop": "climbed", "top_eV": 1.28, "images_height_A": [-2.25, -2.38, -2.58, -2.76, -2.87], "images_eV": [1.26, 1.28, 1.16, 1.08, 1.05], "images_cell_moment_muB": [1.0, 1.0, 1.0, 1.0, 1.0]}, {"minimum_eV": 1.05, "height_A": -2.87, "nearest_neighbours_A": {"Se": [2.72, 2.75, 2.75], "Pt": [2.88]}}], "crosses_this_far_from_the_axis_A": 0.8}, "structures": {"about": "Cartesian positions in Å, from r²SCAN+rVV10, of the guest and of 24 of the sheet's atoms about its way.", "cell": [[14.737, 0.0, 0.0], [-7.368, 12.763, 0.0], [0.0, 0.0, 17.0]], "empty": ["Pt -1.81 1.04 -0.08", "Se -1.84 -1.06 -1.37", "Pt -3.67 4.24 0.03", "Se -1.80 3.12 1.31", "Se -3.71 2.14 -1.32", "Pt 0.00 -2.09 -0.08", "Se 1.81 -3.12 1.31", "Se 0.00 -4.29 -1.31", "Pt 1.81 1.04 -0.08", "Se 3.61 0.00 1.31", "Se 1.84 -1.06 -1.37", "Pt 0.00 4.24 -0.02", "Se 1.80 3.13 1.31", "Se 0.00 2.12 -1.37", "Se -1.85 5.31 -1.32", "Pt 3.67 -2.12 -0.02", "Se 3.71 2.14 -1.32", "Se 1.85 5.31 -1.32", "Pt -5.50 1.06 0.03", "Se -3.61 0.00 1.31", "Se -5.52 -1.05 -1.32", "Se -5.51 3.18 1.37", "Pt -3.67 -2.12 -0.02", "Se -1.81 -3.12 1.31"], "landing_from_above": ["Ga -0.05 0.03 0.96", "Pt -1.93 1.11 0.03", "Se -1.82 -1.06 -1.27", "Pt -3.70 4.27 -0.02", "Se -1.89 3.21 1.33", "Se -3.83 2.21 -1.45", "Pt 0.03 -2.20 0.03", "Se 1.87 -3.22 1.34", "Se -0.01 -4.40 -1.42", "Pt 1.92 1.07 0.03", "Se 3.72 -0.01 1.34", "Se 1.85 -1.07 -1.29", "Pt 0.00 4.25 0.03", "Se 1.85 3.19 1.35", "Se 0.01 2.11 -1.27", "Se -1.83 5.31 -1.32", "Pt 3.70 -2.14 0.01", "Se 3.80 2.21 -1.42", "Se 1.83 5.31 -1.30", "Pt -5.55 1.07 -0.02", "Se -3.73 0.03 1.33", "Se -5.52 -1.07 -1.32", "Se -5.54 3.20 1.30", "Pt -3.68 -2.12 0.03", "Se -1.83 -3.20 1.35"], "landing_from_below": ["Ga -1.96 1.13 -2.94", "Pt -1.79 1.03 -0.06", "Se -1.82 -1.10 -1.34", "Pt -3.69 4.26 -0.03", "Se -1.85 3.12 1.26", "Se -3.99 2.30 -1.56", "Pt 0.04 -2.12 -0.06", "Se 1.82 -3.14 1.33", "Se 0.01 -4.31 -1.31", "Pt 1.86 1.03 -0.06", "Se 3.63 -0.01 1.33", "Se 1.86 -1.08 -1.34", "Pt 0.00 4.25 0.00", "Se 1.81 3.12 1.32", "Se 0.04 2.12 -1.34", "Se -1.83 5.33 -1.33", "Pt 3.69 -2.13 0.01", "Se 3.74 2.15 -1.31", "Se 1.85 5.32 -1.30", "Pt -5.53 1.06 -0.03", "Se -3.63 0.04 1.26", "Se -5.53 -1.08 -1.33", "Se -5.52 3.18 1.31", "Pt -3.68 -2.12 0.00", "Se -1.80 -3.13 1.33"], "top_of_the_path": ["Ga -2.08 1.26 -2.02", "Pt -1.45 0.81 0.30", "Se -1.79 -1.18 -1.40", "Pt -3.69 4.23 -0.07", "Se -1.80 3.05 1.25", "Se -4.15 2.43 -1.78", "Pt 0.06 -2.10 -0.01", "Se 1.84 -3.14 1.39", "Se 0.02 -4.30 -1.25", "Pt 1.75 0.99 -0.08", "Se 3.56 0.02 1.31", "Se 1.85 -1.10 -1.34", "Pt -0.03 4.25 -0.04", "Se 1.76 3.10 1.29", "Se 0.15 2.24 -1.60", "Se -1.85 5.34 -1.35", "Pt 3.68 -2.12 0.03", "Se 3.75 2.15 -1.31", "Se 1.84 5.33 -1.30", "Pt -5.52 1.09 -0.12", "Se -3.56 0.09 1.21", "Se -5.52 -1.08 -1.37", "Se -5.51 3.17 1.27", "Pt -3.68 -2.09 0.00", "Se -1.81 -3.10 1.36"]}, "notes_on_the_results": {"doubts": ["The finer k-mesh moved r²SCAN+rVV10's binding energy from 3.48 to 3.83 eV, so it probably depends on the cell's size too.", "The finer k-mesh moved r²SCAN+rVV10's barrier from 1.39 to 1.85 eV, so it probably depends on the cell's size too."]}, "run_times": ["relaxation with r²SCAN+rVV10 in our DFT code (3 atoms): 9 s on 8 vCPUs (AMD EPYC).", "starting structures, relaxed by the learned potential PET-MAD-S 1.6 (47 atoms): 26 s on 4 vCPUs (AMD EPYC).", "r²SCAN+rVV10 relaxations in our DFT code, with searches for lower electronic states, 25 runs (47 to 48 atoms): 102 to 686 s each on 16 vCPUs (AMD EPYC, AMD EPYC 9755, Intel Xeon).", "a search for resting places and paths, by the learned potential PET-MAD-S 1.6 (48 atoms): 455 s on 8 vCPUs (AMD EPYC).", "r²SCAN+rVV10 climbing elastic band in our DFT code, with a search for lower electronic states at its top, 5 runs (48 atoms): 946 to 3,871 s each on 16 vCPUs (AMD EPYC, Intel Xeon).", "single points in our DFT code, with searches for lower electronic states, by r²SCAN+rVV10, rev-vdW-DF2, RPBE, 5 runs (1 to 48 atoms): 241 to 1,510 s each on 16 vCPUs (AMD EPYC, Intel Xeon).", "HSE06+rVV10 single point in our DFT code, started from r²SCAN+rVV10's, with searches for lower electronic states, 3 runs (48 atoms): 35 to 66 s each on one H100.", "single points in our DFT code, with searches for lower electronic states, by r²SCAN+rVV10 (47 atoms): 143 s on 16 vCPUs (AMD EPYC).", "HSE06+rVV10 single point in our DFT code, started from r²SCAN+rVV10's, with searches for lower electronic states, 2 runs (1 to 47 atoms): 26 to 42 s each on one H200.", "r²SCAN+rVV10 relaxation of the solid metal in our DFT code (4 atoms): 20 s on 8 vCPUs (AMD EPYC)."]}